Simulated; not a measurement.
{"formula": "ScHf3N", "space_group": "Pmn2_1", "property": "core-level shift in X-ray photoemission", "of": {"line": "N 1s", "reference": "TiN, in space group 225"}, "method": {"name": "r²SCAN without spin–orbit coupling, with a core electron lifted to the Fermi level on one atom in a supercell of 40 atoms, and the valence electrons relaxed (ΔSCF). Our own script subtracts the reference crystal's result", "program": "VASP 6.6.1", "known_error": "In our tests on 43 lines of metals it missed the measured shifts by 0.3 eV on average, and Pd's and Pt's in intermetallics were about 0.6 too high."}, "notes": ["A positive shift is a higher binding energy than the reference's. The initial-state part is from the level's depth in the ground state, and the screening part is positive where the hole is screened less well than in the reference. Satellites, vibrations and surfaces are left out.", "The level's depth is from the crystal's own cell, and the screening part from two runs of the supercell with the same settings, with the hole and without. There the hole's atom is a species of its own, and the others may have softer PAW files.", "The reference was calculated at its measured structure."], "structure": {"cell": {"a": 6.445, "b": 5.637, "c": 5.139}, "sites": [["Sc", "2a", 0, 0.1745, 0], ["Hf", "2a", 0, 0.8295, 0.5007], ["Hf", "4b", 0.2487, 0.3516, 0.5099], ["N", "2a", 0, 0.5098, 0.7538]], "relaxed_in": "r²SCAN", "starting_structure": "a calculated one from the Alexandria database"}, "values": {"binding_energy_from_the_fermi_level_eV": 396.58, "binding_energy_shift_eV": -0.59, "initial_state_part_eV": -0.72, "screening_part_eV": 0.13, "counted_from": "the Fermi level", "reference_counted_from": "the Fermi level"}, "ground_state": {"method": "r²SCAN", "program": "our DFT code", "energy_above_hull_meV_per_atom": 73, "magnetic_order": "none"}, "run_times": {"this_property": ["VASP, r²SCAN ground state with its core levels, 2 runs: 46 s (2 atoms, 22×22×22 k-mesh) and 2.2 min (10 atoms, 490 k-points) on 16 vCPUs.", "VASP, r²SCAN ΔSCF core-level binding energy from a ground state and a core-hole run, 2 runs: 6.1 min (54 atoms, 4×4×4 k-mesh) and 19 min (40 atoms, 32 k-points) on 16 vCPUs (AMD EPYC).", "Together these used 7.4 vCPU-hours.", "Its runs, timed or not, include those on its reference."]}}